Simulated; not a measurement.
{"formula": "BaPd2GeSb", "space_group": "P4/nmm", "property": "relaxed structure and formation energy", "method": {"name": "r²SCAN", "program": "dft", "known_error": "On compounds other than oxides and halides in our tests, it missed measured formation enthalpies by 0.06 eV per atom and volumes by 1.6% on average. Its competing phases and elements may have used any of our builds. Put on one zero, their energies agreed within 0.13 meV per atom in nine of ten, but about one magnetic run in fifty ended in another state."}, "notes": ["A learned potential took the relaxation's first steps, and DFT finished it. No distortion of lower symmetry was looked for, except any that an order of spins or orbitals brings, so the crystal may be unstable against one.", "The values with spin–orbit coupling rest on a further run, with no atom moved. All the others leave it out.", "The hull is built from a list of measured and predicted phases of these elements, in the same method. Most of those were relaxed by a learned potential and then loosely by DFT, which in a few left the potential's cell as it was.", "In our tests the cohesive energies of 22 transition metals missed by 0.4 eV per atom on average, and a compound carries its elements' errors in proportion.", "The states at the Fermi level are averaged over about 0.1 eV.", "A label such as Pd1 counts that element's sites, in the structure's order.", "Our list of phases has no other structure of this formula, so none was compared."], "structure": {"origin_choice": 2, "cell": {"a": 4.633, "c": 10.626}, "sites": [["Ba", "2c", 0.25, 0.25, 0.2594], ["Pd", "2a", 0.75, 0.25, 0], ["Pd", "2c", 0.25, 0.25, 0.6085], ["Ge", "2b", 0.75, 0.25, 0.5], ["Sb", "2c", 0.25, 0.25, 0.8701]], "relaxed_in": "r²SCAN", "before_relaxation": {"source": "a calculated one from the Open Quantum Materials Database", "space_group": "P4/nmm", "origin_choice": 2, "cell": {"a": 4.659, "c": 10.75}, "sites": [["Ba", "2c", 0.25, 0.25, 0.2584], ["Pd", "2a", 0.75, 0.25, 0], ["Pd", "2c", 0.25, 0.25, 0.6102], ["Ge", "2b", 0.75, 0.25, 0.5], ["Sb", "2c", 0.25, 0.25, 0.8698]]}}, "values": {"formation_energy_eV_per_atom": -0.776, "energy_above_hull_meV_per_atom": 30, "cohesive_energy_eV_per_atom": 4.11, "band_gap_eV": 0.0, "states_at_fermi_level_per_eV_per_atom": 0.53, "unenhanced_sommerfeld_coefficient_mJ_per_K2_per_mol_of_atoms": 1.24, "density_g_per_cm3": 7.93, "volume_Å3_per_atom": 22.81, "magnetic_order": "none", "formation_energy_with_spin_orbit_eV_per_atom": -0.773, "band_gap_with_spin_orbit_eV": 0.0, "states_at_fermi_level_with_spin_orbit_per_eV_per_atom": 0.53, "dimensions_of_bonding": 3, "is_polar": false, "nearest_neighbours_Å": {"Pd–Ge": 2.59, "Pd–Sb": 2.7, "Ba–Ge": 3.45}, "neighbours": {"Ba": "4 Ge at 3.45 Å, 4 Sb at 3.55 Å and 9 Pd (4 at 3.56, 4 at 3.60 and 1 at 3.71 Å) [1 more Sb at 4.14 Å]", "Pd1": "4 Sb at 2.70 Å, 4 Pd at 3.28 Å and 4 Ba at 3.60 Å", "Pd2": "4 Ge at 2.59 Å, 1 Sb at 2.78 Å and 5 Ba (4 at 3.56 and 1 at 3.71 Å)", "Ge": "4 Pd at 2.59 Å, 4 Ge at 3.28 Å and 4 Ba at 3.45 Å", "Sb": "5 Pd (4 at 2.70 and 1 at 2.78 Å) and 4 Ba at 3.55 Å [1 more Ba at 4.14 Å]"}, "lowest_mixture_of_other_formulas": [{"formula": "Pd2Ge", "space_group": "P-62m", "share_of_atoms": 0.6, "formation_energy_eV_per_atom": -0.522, "structure_is_from": "the Materials Project"}, {"formula": "BaSb", "space_group": "P-62m", "share_of_atoms": 0.4, "formation_energy_eV_per_atom": -1.234, "structure_is_from": "OQMD"}], "energy_above_that_mixture_meV_per_atom": 30}, "notes_on_the_results": {"notes": ["The formation energy is relative to bcc Ba, fcc Pd (ferromagnetic in r²SCAN, unlike the real metal; the moments lower that metal by about 10 meV per Pd atom), diamond Ge and rhombohedral Sb.", "No lower state came from starting with parallel or opposed spins."]}, "run_times": {"relaxation_and_ground_state": ["The learned potential PET-MAD, first guess at the structure, which DFT may not use (10 atoms): 15 s on 4 vCPUs (AMD EPYC).", "r²SCAN single point, 9 runs (10 atoms): from 9 s (144 k-points, light settings) to 30 s (144 k-points, spin-polarised, light settings) on 4 vCPUs (AMD EPYC), summing to 2.6 min.", "r²SCAN single point, 2 runs (20 atoms, 72 k-points, spin-polarised, light settings): 18 s each on 16 vCPUs (AMD EPYC).", "r²SCAN relaxation (10 atoms, 192 k-points, 5 steps): 11 s on 16 vCPUs (AMD EPYC).", "r²SCAN single point with band energies (10 atoms, 196 k-points, bands at 121 k-points): 10 s on 16 vCPUs (AMD EPYC).", "r²SCAN single point with density of states (10 atoms, 147 k-points, 1,176-point k-mesh for the density of states): 10 s on 16 vCPUs (AMD EPYC).", "r²SCAN+SOC single point with density of states (10 atoms, 147 k-points, 1,176-point k-mesh for the density of states): 38 s on 16 vCPUs (AMD EPYC).", "Together these used 39 vCPU-minutes."]}}